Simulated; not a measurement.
{"formula": "ZnP", "space_group": "Pbca", "property": "Bader charges", "method": {"name": "r²SCAN, with Bader's analysis of the density", "program": "our DFT code", "known_error": "In our tests on over 100 crystals, our DFT code's and VASP's mean charges of an element differed by 0.01 e in the median, and by about 0.3 e at most, in perchlorates, where our DFT code's match a calculation with all the electrons."}, "notes": ["A Bader charge is not an oxidation state: in a salt it's usually smaller, and in an alloy it also counts how the atoms share the space.", "Our own script averages the atoms' charges, and gives any maximum of the density on a bond between two like atoms of a non-metal or metalloid to those atoms."], "values": {"mean_charges_e": {"Zn": 0.64, "P": -0.64}, "mean_basin_volumes_Å3": {"Zn": 13.5, "P": 20.8}}, "structure": {"cell": {"a": 5.404, "b": 6.97, "c": 7.292}, "sites": [["Zn", "8c", 0.0305, 0.1186, 0.1359], ["P", "8c", 0.1309, 0.5675, 0.9052]], "relaxed_in": "r²SCAN", "starting_structure": "a calculated one, made by putting other elements into a structure from the Materials Project or the Crystallography Open Database and relaxing it with the learned potential PET-OMat"}, "ground_state": {"method": "r²SCAN", "program": "our DFT code", "energy_above_hull_meV_per_atom": 43, "magnetic_order": "none"}, "notes_on_the_results": {"notes": ["The remaining notes are on the crystal's structure and ground state.", "At its size, the gap in r²SCAN is typically 20 to 40% too narrow, by our tests, and can be under half the real one."]}, "run_times": {"this_property": ["Our DFT code, r²SCAN single point with Bader charges (16 atoms, 160 k-points): 29 s on 4 vCPUs (AMD EPYC)."]}}